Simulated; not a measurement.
{"formula": "CrMnZn2", "space_group": "Pm", "property": "electric field gradients and quadrupole couplings", "method": {"name": "r²SCAN", "program": "dft", "known_error": "In our tests on 74 crystals, none a known magnet or with a U, 83 quadrupole couplings lay typically 10% from the measured ones, but small ones can be far off, and in four salts with nearly degenerate d orbitals Fe's Mössbauer splittings were mostly 1.6 to 3 times too large."}, "notes": ["The gradients are for atoms at rest. Vzz is the tensor's principal value of largest size. A coupling is the size of eQVzz/h, for the isotope's tabulated quadrupole moment Q (Stone, IAEA, INDC(NDS)-0833, 2021). A site's number counts its element's sites in the structure's order.", "The gradients are those of the magnetic state, whose order, uneven filling of the orbitals or slight distortion can give a site a gradient or an asymmetry that the structure's symmetry forbids. Where it makes a site's atoms differ, the largest is given. An NQR line leaves out the hyperfine field of that order, which would split it.", "The remaining notes are on the crystal's structure and ground state.", "r²SCAN puts the magnetic metals Cr, Fe and Co too low in energy beside many of their compounds, so one that has been made can seem unstable, most of all where that element is among its competing phases.", "r²SCAN can give a metal moments that are too large, or that the real one lacks, and can choose the wrong order."], "caution": "Some of these results are doubtful; see the notes after them.", "values": {"sites": {"Cr": {"Vzz_1e21_V_per_m2": -0.66, "asymmetry": 0.51, "isotope": "53Cr", "quadrupole_coupling_size_MHz": 2.41, "highest_NQR_line_MHz": 1.25}, "Mn": {"Vzz_1e21_V_per_m2": -1.73, "asymmetry": 0.29, "Vzz_axis": "along a (towards a neighbouring Mn)", "isotope": "55Mn", "quadrupole_coupling_size_MHz": 13.8, "highest_NQR_line_MHz": 4.07}, "Zn1": {"Vzz_1e21_V_per_m2": 2.83, "asymmetry": 0.81, "isotope": "67Zn", "quadrupole_coupling_size_MHz": 8.35, "highest_NQR_line_MHz": 2.28}, "Zn2": {"Vzz_1e21_V_per_m2": 2.21, "asymmetry": 0.39, "isotope": "67Zn", "quadrupole_coupling_size_MHz": 6.53, "highest_NQR_line_MHz": 1.9}}}, "structure": {"cell": {"a": 2.665, "b": 4.261, "c": 5.013, "beta": 97.61}, "sites": [["Cr", "1a", 0, 0, 0], ["Mn", "1b", 0.1802, 0.5, 0.736], ["Zn", "1a", 0.558, 0, 0.5019], ["Zn", "1b", 0.6066, 0.5, 0.2333]], "relaxed_in": "r²SCAN", "starting_structure": "a calculated one from the Alexandria database"}, "ground_state": {"method": "r²SCAN", "program": "dft", "energy_above_hull_meV_per_atom": 69, "magnetic_order": "antiferromagnetic"}, "notes_on_the_results": {"notes": ["By Löwdin's projections, Mn's d orbitals hold 5.70 electrons, and dxy + dx²−y² − (dxz + dyz)/2 − dz² is +0.02, with z along the axis of Vzz. These counts move charge from anions to cations, so they compare only between sites with like neighbours, and to about 0.03 electron. A positive imbalance makes Vzz more positive, but uneven p orbitals, which aren't counted, often outweigh it.", "At Cr, Zn1 and Zn2, a coarser mesh of k-points may change the gradient by up to a quarter, or by 0.04 × 10²¹ V/m² where it is small.", "Where the asymmetry is near 1, Vzz's sign and axis say little.", "The remaining notes are on the crystal's structure and ground state.", "The crystal's relaxation began in space group P4mm with 4 atoms in the primitive cell, and didn't keep that symmetry."]}, "run_times": {"this_property": ["r²SCAN single point with electric field gradients, 2 runs (8 atoms, spin-polarised): 1.8 min (3,630 k-points) and 1.9 min (1,728 k-points) on 16 vCPUs.", "r²SCAN single point (8 atoms, 756 k-points, spin-polarised): 27 s on 16 vCPUs (AMD EPYC).", "Together these used 66 vCPU-minutes."]}}